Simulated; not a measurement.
{"fragment": "CH2C(O)CHC(CH2)O", "formula": "C5H5O2", "face": "ScSi(010)", "about": "Part of a network of reactions for the thermal atomic layer deposition of ScSi on itself. The slab was cut from the crystal at rev-vdW-DF2's lattice (a = 3.975, b = 9.870, c = 3.658 Å), and is 7.6 Å thick, with its lowest 50% of atoms held and Sc and Si outermost. In rev-vdW-DF2 it had the lowest surface energy of 26 endings of 9 low-index faces that aren't polar, each in its smallest cell, at chemical potentials midway between those of the film's equilibria with its two neighbouring solids. In rev-vdW-DF2's tests of this slab with Cl, CO and an adatom, a finer k-mesh than the energies' moved an energy of adsorption by up to 0.01 eV (0.6%), a wider cell (where the site was the same) by 0.007 eV (0.3%), and more held layers by 0.02 eV (1.1%), where the percentages are of those energies' mean size. Its low work function can bring the program's warning of density in the vacuum, but 7.5 Å more vacuum moved the energies of HN(CH₃)₂, CH₃ and Br by at most 0.001 eV (0.1% of their binding).", "method": "Plane-wave PAW DFT. rev-vdW-DF2 made the structures and vibrations, from starts that learned potentials proposed, and r²SCAN+rVV10, optB88-vdW and RPBE are single points on those structures. optB88-vdW is close kin to rev-vdW-DF2, so their agreement shows little, and RPBE has no dispersion, so it binds large fragments too weakly. A star marks what is adsorbed. Each fragment is alone in its cell on a clean face, where a film that grows is crowded and rough. Energies are electronic, with no zero-point energy unless they say so. The slab is Sc32Si32, with its lowest 32 atoms held, in a cell of 1.16 nm² by 25 Å, with a dipole correction. Its k-mesh is 2×2 shifted for structures and 3×3 for energies, which are extrapolated from a Gaussian smearing of 0.2 eV. Each energy had a search for lower electronic states. rev-vdW-DF2's also tested for a magnet, and the other methods have spin only where it found one. Free molecules and solids were relaxed in rev-vdW-DF2 too, in cells and meshes of their own, and each method has one cutoff for them and the slab. Atoms count as bonded within 1.22 times the sum of their covalent radii plus 0.1 Å, and hollows of different stacking aren't told apart. Wavenumbers are with the slab held still, so by the reduced mass the stretch of a bond to one of its atoms is too low, by up to about half where that atom is much the lighter.", "search": "The learned potential PET-MAD relaxed 112 starts, which were made by docking it at random sites. It then tried 96 changes to the lowest. Another learned potential relaxed 144 more starts. DFT relaxed 4 of the proposed structures.", "known_errors": ["Against 9 binding energies of H, O and small molecules on Ru, Rh and Ir, derived from measurements, the mean absolute error was 0.33 eV (29% of the mean size) in rev-vdW-DF2, 0.49 (43%) in r²SCAN+rVV10, 0.33 (29%) in optB88-vdW and 0.29 (25%) in RPBE. In rev-vdW-DF2, all of them were too strong. RPBE's error is mostly that of NH₃ and two alkanes, which it binds too weakly or not at all. In rev-vdW-DF2, 7 differences between them of over 0.2 eV (0.61 on average) were 25% off, and 100% had the right sign. So rev-vdW-DF2 missed our pass mark (0.2 eV and 25%, with differences under 50% off and 85% right in sign). Trends between faces are barely tested. No measured case had a halogen, a precursor or a large ligand, or was on Mo or a compound.", "A random 75 early fragments were searched again, about three times as hard and from another seed. In rev-vdW-DF2 that found a state over 0.1 eV lower (3% of a mean formation energy) in 6 of them, by at most 0.8 eV. The larger ones among them had had about 50 to 65 starts on PET-MAD, where later ones have 112."], "first_starts_that_became_something_else_on_PET-MAD": {"CH2CCHC(CH2)O* + O*": 12, "cyclo[C(O)CH(C(CH2)(O))CH2]*": 1}, "formation_energy_eV": {"reaction": "5 CH4(g) + 2 H2O(g) → CH2C(O)CHC(CH2)O* + 9.5 H2(g)", "rev-vdW-DF2": 2.37, "r²SCAN+rVV10": 2.96, "optB88-vdW": 2.0, "RPBE": 4.43, "range": "2.43 eV, 83% of their mean size (0.96 eV without RPBE)", "signs": "agree"}, "in_rev-vdW-DF2": {"bonded": "C to 1 Sc (×4); O to 1 Sc (×2)", "bonds_to_the_slab_Å": {"C1–Sc(s)": [2.47], "C4–Sc(s)": [2.64], "O5–Sc(s)": [2.0], "C8–Sc(s)": [2.64], "C9–Sc(s)": [2.47], "O12–Sc(s)": [2.0]}, "own_bonds_Å": {"C1–C4": 1.41, "C4–O5": 1.33, "C4–C6": 1.45, "C6–C8": 1.45, "C8–C9": 1.41, "C8–O12": 1.33}, "bader_charge_e": -1.94, "bader_charges_e": {"C1": -0.29, "C4": 0.61, "O5": -1.2, "C6": -0.23, "C8": 0.61, "C9": -0.29, "O12": -1.2}, "work_function_eV": {"clean": 2.93, "with_it": 3.68}, "d_band_centre_of_the_bonded_atoms_when_clean_eV": 1.38, "largest_move_of_a_slab_atom_Å": 0.27, "wavenumbers_cm-1": "61 126 129 201 223 231 244 287 347 389 428 517 590 631 662 671 692 707 734 777 869 974 993 1023 1199 1283 1309 1339 1405 1445 1453 3016 3018 3042 3117 3118", "poses_and_their_eV_above_it_on_the_structures_mesh": [["C to 1 Sc (×4); O to 1 Sc (×2)", 0.0], ["C to 1 Sc (×5); O to 1 Sc (×2)", 0.07], ["C to 1 Sc (×4); O to 1 Sc (×2)", 0.07]], "structure_Å": "C1 0.00 0.00 2.48; H2 -1.00 -0.40 2.61; H3 0.81 -0.53 2.98; C4 0.14 1.39 2.29; O5 -0.92 2.13 1.98; C6 1.48 1.93 2.29; H7 2.21 1.26 2.74; C8 1.91 3.32 2.29; C9 3.29 3.57 2.48; H10 3.88 2.80 2.98; H11 3.60 4.60 2.62; O12 1.09 4.31 1.98; Sc(s) 0.97 0.00 0.21; Sc(s) -1.82 2.55 0.24; Sc(s) 3.36 2.61 0.21; Sc(s) 0.60 5.17 0.24"}, "run_times": ["a search for a fragment's poses with the learned potential PET-MAD (76 atoms): 543 s on 16 vCPUs (AMD EPYC).", "relaxations with a learned potential, and not DFT (76 atoms): 26 s on one shared H100.", "rev-vdW-DF2 relaxation of a slab, 5 runs (64 to 76 atoms): 35 to 268 s each on 16 vCPUs (AMD EPYC, Intel Xeon).", "rev-vdW-DF2 single point on a slab, with a search for lower electronic states, 4 runs (64 to 76 atoms): 26 to 490 s each on 16 vCPUs (AMD EPYC, Intel Xeon).", "r²SCAN+rVV10 single point on a slab, with a search for lower electronic states, 2 runs (64 to 76 atoms): 99 to 137 s each on 16 vCPUs (AMD EPYC).", "optB88-vdW single point on a slab, with a search for lower electronic states, 2 runs (64 to 76 atoms): 34 to 44 s each on 16 vCPUs (AMD EPYC).", "RPBE single point on a slab, with a search for lower electronic states, 2 runs (64 to 76 atoms): 48 to 100 s each on 16 vCPUs (Intel Xeon).", "rev-vdW-DF2 force constants of an adsorbate by finite differences in the DFT code, 2 runs (76 atoms): 457 to 832 s each on 16 vCPUs (AMD EPYC)."]}